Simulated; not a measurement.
{"title": "A matched pair for the selective deposition of Ru: Ru(PhEt)(Et-chd), with no inhibitor, on hydroxylated Si and on SiO₂", "precursor": "Ru(PhEt)(Et-chd) [(1-ethyl-1,4-cyclohexadiene)(ethylbenzene)ruthenium]", "co-reactant": "H₂ [hydrogen]", "series": ["Selective deposition: Ru(PhEt)(Et-chd) [(1-ethyl-1,4-cyclohexadiene)(ethylbenzene)ruthenium], with no inhibitor, on two surfaces. The first is each member in turn, and the second is amorphous SiO₂ with 4.1 OH per nm²", "Selective deposition: each precursor, with no inhibitor, on two surfaces. The first is Si(100)-(2×1), with one OH and one H on each dimer, and every OH on the same side of the row, and the second is amorphous SiO₂ with 4.1 OH per nm²"], "method": "Plane-wave PAW DFT, on periodic slabs. Learned potentials quenched any glass and proposed the poses and paths, and r²SCAN+rVV10 refined the lowest, so it gives the structures, bond lengths and charges. The other functionals' energies are single points on those structures, with hybrids only where the slab has a gap. A lower pose or path may exist, and only a few sorts of first reaction were searched.", "known_errors": "Such calculations failed our test of whether they predict a measured selectivity. A kinetic rule, which we fixed beforehand, turned their energies into a call of growth on one surface, on the other, or with no selectivity. It was right for 22 of 50 published cases (44%), where always saying “no selectivity” is right for 25. Of the 25 selective cases it got 6 and had 3 backwards, and it called 9 of the other 25 selective. Where all the functionals agreed it was right for 19 of 38. On 24 further cases it got 11, as does that same guess. This tests the slabs, the energies and that rule together, and says nothing of any one energy's accuracy. The simpler comparisons of rates that are given here weren't tested themselves, and neither they nor the methods' agreement should be read as a forecast of whether or where a film grows. Each surface is one small, ideal patch, which is taken to stay as it is. A rate is that of the most reactive site that was found, however scarce, so a face with few such sites can seem as reactive as one with many. Steps, grain boundaries, dirt, later reactions, the precursor's decomposition in the gas and the growth of nuclei are left out, so a ratio of first steps' rates isn't a film's selectivity. This method's transition states missed our check against measurements: r²SCAN+rVV10 put 18 of 19, mostly of small molecules on silicon and metals, lower against the gas than experiments do, and was off by 0.38 eV on average (76% of their mean size, or 3.7 decades in a rate at 250 °C), and rev-vdW-DF2 by 0.30 eV (59%). A second check judged r²SCAN+rVV10's mean errors by pass marks that we fixed beforehand. Its measurements are mostly of small molecules, and its desorptions mostly of weakly bound ones, near 200 K. The 55 free-energy barriers to desorption from metals were 22% off, mostly too high, which passes, but is no better than guessing one value for all (rev-vdW-DF2 was 30% off, mostly too low, and misses). Without Au and Ag r²SCAN+rVV10's error is 32%, which would miss. The 31 on bare oxides and graphite were 18% off, which passes (rev-vdW-DF2 was 29% off, and misses). The 20 prefactors of desorption were 1.5 decades off, mostly too high, which only just passes, but is no better than guessing one value for all. The 16 free-energy barriers to a first reaction on metals were 26% off, mostly too low, which misses (rev-vdW-DF2 was 26% off, mostly too low, and misses). The 14 free-energy barriers to a layer's decomposition on metals were 51% off, mostly too high, which misses, and is no better than guessing one value for all (rev-vdW-DF2 was 50% off, and misses). The worst was four times too high, in a perfect layer that left its fragments no free site, and 3 more layers gave no value. The 10 chances that a precursor reacts at a collision were 4.2 decades off, too high in 8, which misses, and is no better than guessing one value for all (rev-vdW-DF2 was 4.0 decades off, too high in 8, and misses). About half of those references are our estimates from the dose that saturates a face, whereas the calculation is for its best site. The 12 chances that H₂ or CH₄ reacts at a collision with a metal were 1.6 decades off, too high in 12, which passes (rev-vdW-DF2 was 1.0 decades off, too high in 10, and passes). The 43 full layers' densities were 27% off, which misses. On metals the outcome was right for 42 of 43 molecules that react on heating, and 18 of 27 that leave whole, which misses. Another 5 of its slowest cases hadn't ended. No rate was checked for a precursor of Mo, Ru or Hf, on a native oxide, or for any precursor on a layer. The SiO₂ slab isn't in its lowest form. The values here count from the slab as it was prepared, unless they say otherwise.", "definitions": "Energies are electronic ones, in eV, with no zero-point term. A binding energy, a top and a reaction energy count from the surface and the molecule apart, and are negative where they lie lower. A reaction's top is its highest saddle, or what stands in for one, and its products may lie higher still. Its barrier is that top above the whole molecule's bound state, as it's given. No barrier was searched between that state and the gas or a path's start, so the desorption barrier is taken as the binding's size. A reaction's values are those of the site where its path was followed, and its product may lie lower at another. A table of the fastest reaction's rates takes each method's own fastest at each temperature. A star marks what is bound to the surface, and ·H a molecule or ligand that has taken up a hydrogen.", "rates": {"about": "Rates are by transition-state theory, from each named method's energies on r²SCAN+rVV10's structures, with a value for each temperature. The spread is the range of the methods' logarithms. rev-vdW-DF2 and optB88-vdW are close kin, so their agreement shows little. Gases are ideal, with their translation, rigid rotation, symmetry number and spin. Calculated vibrations are r²SCAN+rVV10's harmonic ones, of the whole molecule and of the surface's light atoms that it engages. A small imaginary one counts as real, and any under 50 cm⁻¹ is raised to that. Estimated vibrations come from a rule of ours, which turns a gas's rigid motions into soft vibrations and is fitted to calculated ones, so their prefactors are only typical ones. On 919 calculated states, most of them outside that fit, it misses the free energy's thermal part by 12% on average (about 13-fold in a rate at 280 °C), and by far more with bulky ligands, so it's shifted to match a like calculated state where there is one. Where H₂ meets a precursor's fragment, the estimate for a top or an added product is instead the median of the like calculated ones, which misses those by 7% on average. Every site is taken to cover 0.2 nm², to match the calculated one, to ignore its neighbours and to trap each molecule that strikes it while it's empty. Desorption follows from that by detailed balance. “At once” marks a constant over kT/h, about 10¹³ s⁻¹, where this theory fails and no spread is given. A reaction's rate is how fast an unreacted site is converted for good, if that were its only reaction. A product can fall back until its by-product leaves, or until a further step uses it up, which is assumed to take a second. Only the time that a site spends unreacted is counted, so a rate can exceed that step's. The rate includes the wait for a molecule, so it can't exceed the collisions, and methods that all reach that limit may still differ on the barrier. Tunnelling, other conformers and a weakly bound molecule's free gliding are left out, so the spread isn't the whole error. These are single steps on an ideal face, and not rates of growth.", "celsius": [150, 250, 350], "pressures_Pa": {"precursor": 10, "co-reactant": 100}}, "surfaces": {"hydroxylated Si": {"is": "Si(100)-(2×1), with one OH and one H on each dimer, and every OH on the same side of the row", "slab's_band_edges_from_the_vacuum_eV": {"r²SCAN+rVV10": {"highest_filled": -4.92, "lowest_empty": -3.38}, "HSE06-D3(BJ)": {"highest_filled": -5.22, "lowest_empty": -3.23}}}, "SiO₂": {"is": "amorphous SiO₂ with 4.1 OH per nm²", "note": "This is one patch of 1.5 nm² of one glass, whose sites differ from each other and from other patches'. It has strained small rings, and hollows about 5 Å deep.", "its_form_here": "These are the values of another form of the surface, 0.02 eV below the prepared one in r²SCAN+rVV10, to which it relaxed once a molecule was taken off.", "slab's_band_edges_from_the_vacuum_eV": {"r²SCAN+rVV10": {"highest_filled": -7.92, "lowest_empty": -1.73}, "HSE06-D3(BJ)": {"highest_filled": -8.86, "lowest_empty": -1.54}}}}, "co_reactant_on_what_the_precursor_leaves_at_250_C": {"SiO₂": {"the_fragment": "It's the product of O–H* + Ru(PhEt)(Et-chd) → O–Ru(PhEt)(Et-chd·H)*. The fragment is taken as given. By r²SCAN+rVV10 at 250 °C and 10 Pa it forms at 10^3.9 s⁻¹ for each site, and falls back at 10^7.6 s⁻¹. That first reaction has doubts of its own. ·H₂ marks a ligand that has taken up two hydrogens. An atom that is called the face's may be the fragment's.", "cell": "1.45 nm², 140 atoms before the gas, 1×1 k-points and 540 eV", "whole_molecule": {"shortest_distances_Å": {"its H to the face's O": 2.64}, "bader_charge_of_the_bound_molecule_e": 0.0, "binding_energy_eV": {"r²SCAN+rVV10": -0.07, "rev-vdW-DF2": -0.08, "optB88-vdW": -0.11, "HSE06-D3(BJ)": -0.09, "ωB97M-V": -0.09, "spread": "0.04 eV"}, "vibrations": "calculated", "desorption": {"log10_rate_constant_per_second": {"r²SCAN+rVV10": ["at once", "at once", "at once"], "rev-vdW-DF2": ["at once", "at once", "at once"], "optB88-vdW": [12.9, 12.9, 13.0], "HSE06-D3(BJ)": ["at once", "at once", 13.1], "ωB97M-V": ["at once", "at once", 13.1]}}}, "fastest_reaction_by_r²SCAN+rVV10_at_250_C": {"equation": "Ru(PhEt)(Et-chd·H)* + H₂ → RuH(PhEt)(Et-chd·H)* + H*, with that H on an atom that held the fragment, and then RuC₁₆H₂₄ leaves to the gas", "doubts": ["Some of these results are doubtful; see the notes after them."], "sort": "scission of its H–H bond across the fragment's bond to the face", "lengths_at_its_top_Å": {"H–H, parting": 0.75, "H–O, forming": 2.53, "Ru–H, forming": 3.1}, "barrier_eV": {"r²SCAN+rVV10": 0.83, "rev-vdW-DF2": 0.83, "optB88-vdW": 0.8, "HSE06-D3(BJ)": 0.71, "ωB97M-V": 0.74, "spread": "0.12 eV (14%)"}, "reaction_energy_with_the_by_product_in_the_gas_eV": {"r²SCAN+rVV10": 1.11, "rev-vdW-DF2": 1.04, "optB88-vdW": 1.51, "HSE06-D3(BJ)": 1.09, "ωB97M-V": 1.23, "spread": "0.47 eV (42%)"}, "desorption_barrier_of_the_by_product_eV": {"r²SCAN+rVV10": 1.49, "rev-vdW-DF2": 1.35, "optB88-vdW": 1.76, "HSE06-D3(BJ)": 1.61, "ωB97M-V": 1.59, "spread": "0.41 eV (28%)"}, "vibrations": "calculated and estimated", "log10_prefactor_per_second_at_250_C": 12.2, "notes_on_the_results": {"doubts": ["Its saddle is very loose, or another motion's.", "Its by-product was taken away and the rest relaxed. A short scan of any bond that held it met nothing harder than the reaction itself, but no saddle was searched for, so the rate is an upper limit.", "A path with a saddle 0.68 eV lower was passed over, for its poorer product or its other stages."]}}, "log10_rate_of_the_fastest_reaction_per_site_per_second": {"r²SCAN+rVV10": [-4.1, -2.4, -1.2], "rev-vdW-DF2": [-4.1, -2.4, -1.2], "optB88-vdW": [-3.3, -1.9], "HSE06-D3(BJ)": [-1.9, -0.7, 0.1], "ωB97M-V": [-3.2, -1.7, -0.4]}, "other_reactions": [{"equation": "Ru(PhEt)(Et-chd·H)* + H₂ → RuH(PhEt)* + Et-chd·H₂", "r²SCAN+rVV10": {"reaction_energy_with_the_by_product_in_the_gas_eV": 0.34}, "notes_on_the_results": {"doubts": ["A path with a saddle 0.34 eV lower was passed over, for its poorer product or its other stages."]}}, {"equation": "Ru(PhEt)(Et-chd·H)* + H₂ → Ru(Et-chd·H)(H₂)* + PhEt", "doubts": ["Some of these results are doubtful; see the notes after them."], "r²SCAN+rVV10": {"reaction_energy_with_the_by_product_in_the_gas_eV": 1.36}, "notes_on_the_results": {"doubts": ["Its top is a constrained structure, and no saddle."]}}]}}, "comparison": {"about": "These are calculated steps on ideal slabs, and no forecast of whether or where a film grows, even where the methods agree. A rule that we built on such steps called 22 of 50 published cases of selective deposition rightly (44%), where always saying “no selectivity” gets 25. What follows comes from the same states as the rates above. The precursor's uptake is how often an empty site gains it for at least a second. Where the bound molecule stays that long, every collision is assumed to count, less any that a calculated saddle before that state turns back. Otherwise it's the collisions times the chance of its likeliest reaction that leaves its central atom there. It has a range where a product can fall back or carry that atom off, or where the whole molecule, if it ignored its neighbours, would fill most sites but leaves within a second, as the further step that uses that state up takes a second or no time. Where r²SCAN+rVV10 has a by-product leave within that second, its calculated exit is the further step, and gives no range.", "log10_of_the_precursor's_uptake_on_hydroxylated Si_over_that_on_SiO₂": {"r²SCAN+rVV10": ["-15.1 to -7.2", "-15.8 to -3.3", "-15.7 to -1.6"], "rev-vdW-DF2": ["-16.1 to -5.9", "-15.8 to -2.2", "-15.5 to -1.3"], "optB88-vdW": ["-11.3 to -7.7", "-13.6 to -3.7", "-14.6 to -2.2"], "HSE06-D3(BJ)": ["-16.5 to -7.3", "-16.9 to -3.4", "-16.7 to -1.7"], "spread": [5.2, 3.3, 2.1]}, "at_250_C": "By r²SCAN+rVV10, on hydroxylated Si the precursor is taken up by reacting (O–H* + Ru(PhEt)(Et-chd) → O–Ru(PhEt)(Et-chd·H)*), at under 10^-10 s⁻¹, or at about 10^-7 s⁻¹ if that product, which can fall back, is used up at once. On hydroxylated Si that reaction may have an easier way than the one that is given, so the rate may be too low. On hydroxylated Si a reaction whose path wasn't found could be faster. On SiO₂ the precursor is taken up by reacting (O–H* + Ru(PhEt)(Et-chd) → O–Ru(PhEt)(Et-chd·H)*), at very roughly 10^-3 s⁻¹, or at very roughly 10^4 s⁻¹ if that product, which can fall back, is used up at once. On SiO₂ the top is approximate, so the rate is rough. On SiO₂ part of that reaction's way has no calculated top, so the rate may be too high. On SiO₂ that reaction may have an easier way than the one that is given, so the rate may be too low. Its calculated uptake is at least tenfold faster on SiO₂ by all 4 methods."}, "run_times": {"about": "Measured hours of all the calculations that this pair draws on, most of which other records share. A card is a GPU.", "programs": ["dft", "dft", "PET-MAD-S 1.6.0", "dft-python", "simple-dftd3 1.7"], "r²SCAN+rVV10": {"core_hours": 1337.95, "card_hours": 0.61}, "rev-vdW-DF2": {"core_hours": 31.24}, "optB88-vdW": {"core_hours": 37.6}, "HSE06-D3(BJ)": {"core_hours": 131.7, "card_hours": 0.14}, "ωB97M-V": {"core_hours": 301.3, "card_hours": 0.37}, "searches, and other runs": {"core_hours": 457.19, "card_hours": 0.45}}}